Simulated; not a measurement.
{"formula": "Y2Ir3AuSi4", "space_group": "P-4m2", "property": "optical response and colour of a metal", "method": {"name": "r²SCAN", "program": "dft", "known_error": "In our tests on 21 metals, its reflectance near 633 nm missed the measured one by 4 percentage points in the median, but by 19 to 28 in copper, TiN and AuAl₂, and in an earlier test by 38 in VN."}, "notes": ["The spectrum is that of independent particles, without local fields or spin–orbit coupling. The free electrons' damping isn't calculated, but taken as 0.1 eV. The transitions between bands are smeared by 0.1 eV, and their lifetimes, which would smooth peaks and dips, are left out.", "A reflectance is a flat surface's at normal incidence, and the colour is that of its mirror reflection in daylight. They and ε are means over polarisations. The film is free-standing and has that mean ε, and the sunlight is AM1.5G. The sphere is far smaller than the wavelength, and a value for a range is a mean over photon energy.", "The lowest plasmon is taken as the first energy at which ε₁ rises through zero with an ε₂ under 2, or under 5 if that zero is sharp. The strongest peak of energy loss can lie far higher. Over 8 eV ε₁ often grazes zero, so the plasmon can be many eV wide, and another zero could have counted. Its energy hasn't been tested against measurement."], "structure": {"cell": {"a": 4.137, "c": 9.954}, "sites": [["Y", "2g", 0, 0.5, 0.2605], ["Ir", "1a", 0, 0, 0], ["Ir", "2g", 0, 0.5, 0.6244], ["Au", "1b", 0.5, 0.5, 0], ["Si", "1c", 0.5, 0.5, 0.5], ["Si", "1d", 0, 0, 0.5], ["Si", "2g", 0, 0.5, 0.8584]], "relaxed_in": "r²SCAN", "starting_structure": "a calculated one from the Alexandria database"}, "values": {"unscreened_plasma_energy_of_free_electrons_eV": 4.3, "least_unscreened_plasma_energy_over_polarisations_eV": 2.35, "polarisation_of_plasmon_and_onset": "across c", "lowest_plasmon_eV": 18.72, "interband_onset_eV": null, "reflectance_percent": {"450 nm": 35, "550 nm": 48, "633 nm": 55, "650 nm": 57}, "permittivity_at_633_nm": {"ε1": -4.4, "ε2": 12}, "interband_ε2": {"0.5 eV": 62, "0.75 eV": 56, "1 eV": 36, "1.25 eV": 29, "1.5 eV": 19, "2 eV": 12, "3 eV": 8.0, "5 eV": 8.6}, "plasmonic_quality_−ε1/ε2_at_633_nm": 0.35, "colour_CIELAB": {"L*": 75, "a*": 1, "b*": 14, "C*": 14}, "sunlight_absorbed_by_an_opaque_piece_percent": 41, "daylight_through_a_10_nm_film_percent": 38, "width_of_hyperbolic_range_eV": 0.0, "absorption_of_a_small_sphere_in_water_um2_per_um3": {"400 to 700 nm": 24, "700 to 1350 nm": 5.7}, "mean_interband_ε2_from_800_to_2500_nm": 39}, "ground_state": {"method": "r²SCAN", "program": "dft", "energy_above_hull_meV_per_atom": 82, "magnetic_order": "none"}, "notes_on_the_results": {"notes": ["The free electrons' plasma energy is 4.30 eV (5.0 across c and 2.4 along c). The plasmon is given for light polarised across c, where the crystal conducts best. That polarisation's ε₁ first rises through zero at 2.64 eV, but with an ε₂ of 7.6 that is too damped to count as a plasmon. The lowest zero that is sharp, or has little loss, is the plasmon at 18.72 eV.", "Up to 8 eV, the mean ε₂ of the transitions between bands has a local peak of 10 at 4.4 eV. For light polarised across c, the ε₂ of the transitions between bands is already over 1 at 0.3 eV, the lowest energy that is looked at, so no onset is given. A clear window, in which it stays under 1 just above the plasmon, is looked for only where the plasmon lies under 5 eV.", "At 633 nm, depending on the polarisation, it reflects 54% across c and 56% along c, a contrast of 2 points.", "Between 0.5 and 5 eV, a small sphere of it in water absorbs with its most prominent peak at 2.63 eV, where its cross-section for each volume is 30 μm² per μm³ and ε is −0.05 + 7.6i. By 5 eV that cross-section has risen further, to 47. The sphere's plasmon needs ε₁ near −3.5 and a small ε₂.", "From 5.56 eV to 6.34 eV, ε₁ is negative for one polarisation and positive for another, and that is the widest of several such stretches. But to count as hyperbolic it has to be larger in size than ε₂ in both, and no such range is 0.05 eV wide. Within that stretch it comes nearest at 6.00 eV, where ε is 1.9 + 7.5i across c and −0.90 + 7.2i along c."]}, "run_times": {"this_property": ["r²SCAN single point with independent-particle optics (10 atoms, 384 k-points, 192-point k-mesh for the optics, 133 bands, k·p interpolation between the k-points): 2.4 min on 4 vCPUs (Intel Xeon)."]}}